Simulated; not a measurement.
{"material": "amorphous B₂Si₂O₇ on monolayer MoS₂", "family": "amorphous insulators on monolayer channels", "design": {"channel": "MoS2", "host": "B", "guest": "Si", "share": 0.5, "nitrogen": 0}, "what": "one periodic stack of amorphous B₂Si₂O₇ and monolayer MoS₂, with two interfaces", "formula": "Mo12B24H8O88S24Si24", "method": "A stack is periodic, with one perfect trigonal prismatic sheet of 12 formula units between the two faces of a film of the insulator. The film was melted and quenched alone by the learned potential PET-MAD, with every mass set to 25 u, and four hydrogens on each face, which extra anions balance (two H₂O in an oxide). Restraints kept it within 21 Å, the anions apart, and each hydrogen on an anion near its face. That potential, with D3's dispersion, laid the sheet on the film and set the stack's height. Then r²SCAN+rVV10 relaxed its atoms for up to about eight steps at Γ, and r²SCAN at one other k-point lined up the sheet and the film's middle by the potentials at their atoms. The insulator's edges are medians over 6 cells of the glass alone, which PET-MAD quenched and r²SCAN relaxed. They are from PBE0 with 1/ε∞ of exact exchange, in one snapshot of PET-MAD's zero-point and 300 K vibrations. The sheet is cut from the 2H crystal, as r²SCAN+rVV10 relaxes that. Its edges are the free sheet's in HSE06, each moved as spin–orbit coupling moves r²SCAN's. The code is our DFT code, but for the crystal, the spin–orbit shifts and the glass's ε∞, which are VASP's.", "check_against_measurements": {"summary": "This method failed its check, against 20 barriers for holes by photoemission on MoS₂ and WS₂ of one or more layers. A change of insulator was 1.31 eV off (root mean square), where 0.5 was allowed and predicting no change gives 1.28. The values were 1.0 eV off, and the worst, one each of TiO₂ and ZnO, 2.5 eV. Three changes of channel on silica were 0.95 eV off, against 0.57. Six conduction edges by internal photoemission were from 0.4 eV too low to 1.4 eV too high. These figures are from before hydrogen was tethered to the anions in the melt. The channel's gap, which the barrier for electrons subtracts, is unchecked, as are the density, the permittivity and the bonds.", "properties": {}}, "caveats": ["The barriers rest on the dipoles of the film's faces, which the potential and the assumed amount of hydrogen set, and the standard errors leave that out. The potential feels no long-range field, and nothing keeps a film unpolarised. So a stack's barriers are for the film's middle, between faces whose own can differ by 2 eV. An insulator that is grown on a sheet may meet it quite differently, and its screening of the sheet's gap isn't included.", "A stack has a gap if r²SCAN gives it over 0.3 eV at its one k-point. The others are averaged in, and the mean is unsound if they are the majority.", "By our own rule, a cell is partly crystallised if its cations' strongest Bragg peak is over half a perfect crystal's. Glassy ones have 0.15 to 0.4 of it, and some lie between.", "The hybrid's gaps of these glasses can miss those of real films by about 2 eV either way. Silica's is 9.9 eV against a measured 8.9 (Afanas'ev and Stesmans, 2000).", "The quick quench leaves defects in some films, such as molecules of water, or silicon with under four anions."], "against_photoemission": "This very pair wasn't compared. In the check's SiO₂ on monolayer MoS₂, the insulator's conduction edge over the channel's valence edge is 1.41 eV above one group's measured value. In the check's SiO₂ on multilayer MoS₂, the insulator's conduction edge over the channel's valence edge is 0.97 eV above one group's measured value. This design may miss by another amount.", "this_stack": {"electron_barrier_ev": 3.418, "hole_barrier_ev": 4.921, "r2scan_gap_at_one_k_point_ev": 2.138}, "mean_of_all_stacks": {"electron_barrier_ev": 3.358, "hole_barrier_ev": 4.98, "percent_with_a_gap": 100.0}, "partly_crystallised": false, "strongest_bragg_peak_of_the_cations": 0.189, "closest_pair_across_without_hydrogen": {"atoms": "S–O", "angstrom": 3.05}, "hydrogens_on_no_anion": 0, "oxygens_with_two_or_more_hydrogens": 0, "silicons_with_under_four_anions": 0, "quench_ps": 14.4, "structure_from_learned_potential": {"lattice_angstrom": [[11.0, 0.0, 0.0], [-5.5, 9.526, 0.0], [0.0, 0.0, 28.08]], "sites_fractional": [["Mo", 0.1731, 0.6548, 0.0544], ["S", 0.8403, 0.3212, 0.9987], ["S", 0.8404, 0.3225, 0.1092], ["Mo", 0.3404, 0.9883, 0.0555], ["S", 0.0078, 0.6563, 0.9989], ["S", 0.0067, 0.6534, 0.1094], ["Mo", 0.1735, 0.1547, 0.0553], ["S", 0.8405, 0.8213, 0.9997], ["S", 0.84, 0.8221, 0.1104], ["Mo", 0.3395, 0.4884, 0.0552], ["S", 0.0073, 0.1542, 0.9996], ["S", 0.0067, 0.1555, 0.11], ["Mo", 0.5063, 0.8217, 0.0551], ["S", 0.1741, 0.4887, 0.9992], ["S", 0.1722, 0.4886, 0.11], ["Mo", 0.5079, 0.3227, 0.0549], ["S", 0.1747, 0.9884, 0.0003], ["S", 0.1732, 0.9884, 0.1107], ["Mo", 0.674, 0.6551, 0.055], ["S", 0.3397, 0.3216, 0.0001], ["S", 0.3409, 0.3225, 0.1105], ["Mo", 0.84, 0.9879, 0.0549], ["S", 0.506, 0.6549, 0.0004], ["S", 0.507, 0.6554, 0.1105], ["Mo", 0.6737, 0.1548, 0.0544], ["S", 0.3403, 0.8225, 0.9996], ["S", 0.3391, 0.8208, 0.1103], ["Mo", 0.8411, 0.4889, 0.0537], ["S", 0.5063, 0.155, 0.9997], ["S", 0.5083, 0.1564, 0.1103], ["Mo", 0.0068, 0.8211, 0.0551], ["S", 0.6733, 0.4892, 0.9991], ["S", 0.6766, 0.4896, 0.1094], ["Mo", 0.0069, 0.3216, 0.0543], ["S", 0.6731, 0.9874, 0.9994], ["S", 0.6733, 0.9888, 0.1101], ["O", 0.6762, 0.3243, 0.4415], ["O", 0.8402, 0.3398, 0.2227], ["O", 0.5775, 0.3183, 0.6514], ["O", 0.0151, 0.5364, 0.4735], ["B", 0.7068, 0.3613, 0.6319], ["O", 0.4299, 0.2526, 0.4765], ["O", 0.0179, 0.498, 0.5772], ["Si", 0.0643, 0.2604, 0.828], ["O", 0.8145, 0.1792, 0.5624], ["O", 0.2152, 0.4002, 0.834], ["B", 0.6089, 0.5988, 0.4981], ["O", 0.729, 0.964, 0.3969], ["O", 0.7607, 0.9007, 0.3209], ["B", 0.9432, 0.4005, 0.4889], ["O", 0.0598, 0.7076, 0.7969], ["Si", 0.8729, 0.3174, 0.7679], ["O", 0.2784, 0.9005, 0.3629], ["O", 0.7251, 0.7099, 0.5175], ["O", 0.473, 0.1908, 0.3151], ["O", 0.4447, 0.4873, 0.8977], ["B", 0.328, 0.1151, 0.4781], ["O", 0.9848, 0.3068, 0.4779], ["O", 0.9937, 0.2127, 0.3349], ["Si", 0.874, 0.258, 0.3373], ["O", 0.1785, 0.8326, 0.2204], ["Si", 0.1006, 0.173, 0.3627], ["Si", 0.4534, 0.7091, 0.4008], ["O", 0.2338, 0.4848, 0.6883], ["O", 0.4341, 0.8989, 0.5418], ["B", 0.1222, 0.4966, 0.6029], ["B", 0.1757, 0.708, 0.8138], ["Si", 0.0078, 0.6447, 0.5737], ["Si", 0.9081, 0.6172, 0.7728], ["B", 0.8453, 0.7274, 0.5372], ["O", 0.6788, 0.0769, 0.4587], ["B", 0.2562, 0.5383, 0.8346], ["O", 0.7358, 0.8294, 0.8137], ["O", 0.5965, 0.7336, 0.8949], ["B", 0.444, 0.2245, 0.6361], ["O", 0.3571, 0.7355, 0.3633], ["B", 0.0468, 0.7198, 0.2249], ["B", 0.9779, 0.0432, 0.8918], ["O", 0.6206, 0.5183, 0.4637], ["O", 0.3442, 0.1664, 0.6709], ["O", 0.9093, 0.6612, 0.7173], ["Si", 0.0116, 0.0372, 0.7491], ["O", 0.6199, 0.9626, 0.854], ["O", 0.1344, 0.0539, 0.7137], ["O", 0.2172, 0.6188, 0.6261], ["O", 0.6357, 0.9236, 0.5922], ["Si", 0.6302, 0.5091, 0.2646], ["O", 0.9097, 0.0276, 0.5975], ["Si", 0.6942, 0.1985, 0.4217], ["O", 0.0375, 0.824, 0.3974], ["O", 0.577, 0.4508, 0.2111], ["O", 0.0301, 0.1078, 0.5093], ["Si", 0.7879, 0.0657, 0.6027], ["B", 0.8284, 0.7916, 0.797], ["O", 0.2842, 0.8294, 0.8301], ["O", 0.5626, 0.1083, 0.3861], ["B", 0.8422, 0.2242, 0.2166], ["B", 0.1883, 0.5743, 0.6732], ["B", 0.9992, 0.8714, 0.3581], ["B", 0.4732, 0.6163, 0.8829], ["O", 0.2598, 0.2503, 0.3409], ["O", 0.7182, 0.1675, 0.3105], ["O", 0.9583, 0.3111, 0.7199], ["O", 0.9097, 0.9274, 0.2454], ["O", 0.2726, 0.0409, 0.4368], ["B", 0.642, 0.955, 0.4342], ["O", 0.0288, 0.1797, 0.8784], ["B", 0.2877, 0.1095, 0.5659], ["O", 0.219, 0.7806, 0.448], ["O", 0.7349, 0.1624, 0.7515], ["Si", 0.8888, 0.4606, 0.2655], ["O", 0.8487, 0.4484, 0.7744], ["Si", 0.0853, 0.241, 0.4738], ["O", 0.4958, 0.3554, 0.3888], ["O", 0.7744, 0.119, 0.6553], ["B", 0.5306, 0.9086, 0.5658], ["B", 0.6925, 0.8613, 0.3627], ["Si", 0.8202, 0.8207, 0.2878], ["O", 0.7533, 0.4734, 0.2774], ["O", 0.091, 0.592, 0.6971], ["O", 0.4667, 0.9408, 0.3137], ["O", 0.1876, 0.2556, 0.6689], ["O", 0.8268, 0.4511, 0.657], ["O", 0.955, 0.8593, 0.5446], ["O", 0.8375, 0.9533, 0.8964], ["O", 0.8009, 0.6559, 0.8001], ["O", 0.0767, 0.1639, 0.7874], ["O", 0.932, 0.7225, 0.2087], ["O", 0.2406, 0.3601, 0.4912], ["O", 0.2639, 0.6103, 0.5053], ["O", 0.0261, 0.5979, 0.2458], ["Si", 0.5526, 0.3622, 0.4419], ["Si", 0.1997, 0.8856, 0.4135], ["O", 0.7116, 0.3106, 0.5886], ["O", 0.8821, 0.0358, 0.7208], ["O", 0.9414, 0.4082, 0.3103], ["O", 0.9148, 0.7811, 0.3233], ["O", 0.1638, 0.0841, 0.5862], ["Si", 0.4269, 0.302, 0.3369], ["Si", 0.337, 0.527, 0.4841], ["O", 0.8586, 0.615, 0.5511], ["O", 0.2766, 0.0562, 0.521], ["B", 0.185, 0.3718, 0.6574], ["O", 0.1732, 0.5813, 0.8133], ["O", 0.097, 0.2013, 0.4192], ["Si", 0.6975, 0.8731, 0.8643], ["O", 0.0654, 0.9925, 0.9014], ["O", 0.8236, 0.3589, 0.5146], ["O", 0.6919, 0.6757, 0.2683], ["O", 0.5886, 0.7256, 0.3714], ["Si", 0.8331, 0.148, 0.7089], ["O", 0.5192, 0.8332, 0.4416], ["O", 0.941, 0.2956, 0.8159], ["O", 0.133, 0.7407, 0.5376], ["O", 0.8404, 0.2697, 0.3924], ["O", 0.413, 0.1852, 0.5893], ["B", 0.2223, 0.1588, 0.6836], ["O", 0.121, 0.3744, 0.6144], ["O", 0.951, 0.8888, 0.7761], ["O", 0.0138, 0.7027, 0.6273], ["O", 0.3788, 0.6344, 0.8561], ["B", 0.3653, 0.856, 0.3464], ["O", 0.483, 0.5822, 0.5122], ["O", 0.3652, 0.5602, 0.4269], ["O", 0.0427, 0.0095, 0.3533], ["Si", 0.5555, 0.107, 0.3285], ["Si", 0.0148, 0.0217, 0.558], ["Si", 0.1616, 0.6706, 0.4912], ["O", 0.4981, 0.4338, 0.3007], ["Si", 0.9577, 0.6014, 0.6737], ["B", 0.7863, 0.2853, 0.5557], ["O", 0.8461, 0.1162, 0.2101], ["H", 0.9434, 0.816, 0.2066], ["H", 0.8858, 0.998, 0.2347], ["H", 0.4864, 0.4356, 0.2019], ["H", 0.2504, 0.8179, 0.2339], ["H", 0.645, 0.0178, 0.8252], ["H", 0.3619, 0.8207, 0.842], ["H", 0.1626, 0.0621, 0.8968], ["H", 0.5224, 0.4917, 0.915]]}, "structure_after_r2scan": {"lattice_angstrom": [[11.0, 0.0, 0.0], [-5.5, 9.526, 0.0], [0.0, 0.0, 28.08]], "sites_fractional": [["Mo", 0.1226, 0.5812, 0.0514], ["S", 0.7893, 0.2472, 0.9955], ["S", 0.7893, 0.2483, 0.1066], ["Mo", 0.2893, 0.9145, 0.0515], ["S", 0.9565, 0.5818, 0.9955], ["S", 0.9553, 0.5808, 0.1068], ["Mo", 0.123, 0.0814, 0.0511], ["S", 0.7887, 0.7476, 0.9957], ["S", 0.7892, 0.7479, 0.1072], ["Mo", 0.2892, 0.4146, 0.0517], ["S", 0.9559, 0.0811, 0.9959], ["S", 0.9564, 0.0809, 0.1067], ["Mo", 0.456, 0.7485, 0.052], ["S", 0.1231, 0.4148, 0.9957], ["S", 0.122, 0.4143, 0.1072], ["Mo", 0.4558, 0.2476, 0.051], ["S", 0.123, 0.9144, 0.9957], ["S", 0.1223, 0.9148, 0.1068], ["Mo", 0.6228, 0.5815, 0.0516], ["S", 0.2895, 0.2487, 0.9956], ["S", 0.2898, 0.2477, 0.107], ["Mo", 0.7889, 0.9142, 0.0514], ["S", 0.4556, 0.5824, 0.9967], ["S", 0.4563, 0.5813, 0.1075], ["Mo", 0.6225, 0.0811, 0.0514], ["S", 0.2898, 0.7479, 0.9959], ["S", 0.2885, 0.7479, 0.1073], ["Mo", 0.7895, 0.4146, 0.0508], ["S", 0.4558, 0.0806, 0.9956], ["S", 0.4558, 0.0814, 0.107], ["Mo", 0.9555, 0.7478, 0.0513], ["S", 0.6222, 0.4151, 0.9953], ["S", 0.6229, 0.4136, 0.1062], ["Mo", 0.956, 0.2478, 0.0513], ["S", 0.6219, 0.9142, 0.9959], ["S", 0.6232, 0.9152, 0.1074], ["O", 0.6956, 0.3487, 0.4446], ["O", 0.8696, 0.3707, 0.22], ["O", 0.5879, 0.3184, 0.6555], ["O", 0.0559, 0.5781, 0.4795], ["B", 0.7161, 0.3724, 0.6335], ["O", 0.4513, 0.2939, 0.4773], ["O", 0.0395, 0.5209, 0.5809], ["Si", 0.0597, 0.2466, 0.8281], ["O", 0.8409, 0.2244, 0.5648], ["O", 0.2073, 0.3899, 0.8321], ["B", 0.638, 0.6276, 0.4995], ["O", 0.756, 0.9955, 0.3972], ["O", 0.7865, 0.9281, 0.3219], ["B", 0.9724, 0.4404, 0.4911], ["O", 0.0402, 0.6947, 0.804], ["Si", 0.867, 0.3092, 0.7719], ["O", 0.3046, 0.9314, 0.3676], ["O", 0.7534, 0.7387, 0.5192], ["O", 0.4969, 0.2167, 0.3167], ["O", 0.4499, 0.4836, 0.8899], ["B", 0.3493, 0.1563, 0.4789], ["O", 0.0028, 0.3408, 0.4767], ["O", 0.0189, 0.2416, 0.3375], ["Si", 0.8983, 0.2859, 0.3375], ["O", 0.2137, 0.8626, 0.222], ["Si", 0.1294, 0.2067, 0.3649], ["Si", 0.4816, 0.74, 0.4044], ["O", 0.2385, 0.4916, 0.6957], ["O", 0.4566, 0.9638, 0.5329], ["B", 0.1356, 0.5122, 0.6093], ["B", 0.1599, 0.695, 0.8169], ["Si", 0.0323, 0.6697, 0.5792], ["Si", 0.8931, 0.6058, 0.7772], ["B", 0.8756, 0.7604, 0.5385], ["O", 0.7117, 0.1103, 0.4597], ["B", 0.2445, 0.5273, 0.8329], ["O", 0.7232, 0.8273, 0.8098], ["O", 0.5853, 0.7342, 0.8907], ["B", 0.4522, 0.2356, 0.6395], ["O", 0.3801, 0.765, 0.3692], ["B", 0.0809, 0.7508, 0.2252], ["B", 0.9379, 0.025, 0.886], ["O", 0.6511, 0.5536, 0.4631], ["O", 0.3497, 0.1758, 0.6732], ["O", 0.9007, 0.6512, 0.7216], ["Si", 0.0043, 0.0301, 0.7462], ["O", 0.5647, 0.9285, 0.84], ["O", 0.13, 0.0477, 0.7115], ["O", 0.2288, 0.6317, 0.6341], ["O", 0.6455, 0.9655, 0.5844], ["Si", 0.6613, 0.5397, 0.2642], ["O", 0.9147, 0.0498, 0.5949], ["Si", 0.7202, 0.2292, 0.4228], ["O", 0.0638, 0.856, 0.4014], ["O", 0.6118, 0.4892, 0.21], ["O", 0.0445, 0.141, 0.5091], ["Si", 0.7997, 0.0971, 0.6007], ["B", 0.815, 0.7863, 0.7952], ["O", 0.2678, 0.817, 0.8328], ["O", 0.5881, 0.1361, 0.3879], ["B", 0.8696, 0.2533, 0.2155], ["B", 0.1946, 0.582, 0.6806], ["B", 0.027, 0.904, 0.3617], ["B", 0.4674, 0.6108, 0.8785], ["O", 0.2884, 0.2826, 0.3425], ["O", 0.7412, 0.192, 0.3117], ["O", 0.9571, 0.3128, 0.7235], ["O", 0.9436, 0.9609, 0.248], ["O", 0.299, 0.0806, 0.4377], ["B", 0.6729, 0.9875, 0.4355], ["O", 0.0398, 0.1608, 0.8768], ["B", 0.3001, 0.1453, 0.5671], ["O", 0.248, 0.8248, 0.4555], ["O", 0.7316, 0.1563, 0.7521], ["Si", 0.9175, 0.4888, 0.2637], ["O", 0.8366, 0.4366, 0.7793], ["Si", 0.1065, 0.2782, 0.4751], ["O", 0.5276, 0.389, 0.3885], ["O", 0.7781, 0.1354, 0.6547], ["B", 0.5476, 0.9636, 0.5575], ["B", 0.7181, 0.8904, 0.3636], ["Si", 0.8514, 0.8521, 0.2893], ["O", 0.7831, 0.502, 0.2774], ["O", 0.094, 0.5969, 0.7033], ["O", 0.4889, 0.9656, 0.3172], ["O", 0.1928, 0.2641, 0.6754], ["O", 0.8376, 0.4533, 0.659], ["O", 0.9834, 0.8941, 0.5446], ["O", 0.8004, 0.9914, 0.8854], ["O", 0.7857, 0.6502, 0.8011], ["O", 0.0683, 0.1555, 0.7846], ["O", 0.9674, 0.7556, 0.2089], ["O", 0.2561, 0.3971, 0.4968], ["O", 0.3079, 0.6589, 0.5101], ["O", 0.0564, 0.6269, 0.2458], ["Si", 0.5787, 0.3955, 0.4424], ["Si", 0.2263, 0.9213, 0.4177], ["O", 0.7223, 0.3455, 0.5867], ["O", 0.8813, 0.0373, 0.7161], ["O", 0.9669, 0.4319, 0.3082], ["O", 0.9452, 0.8151, 0.3263], ["O", 0.1769, 0.1227, 0.5872], ["Si", 0.4551, 0.3323, 0.3372], ["Si", 0.3656, 0.5613, 0.4886], ["O", 0.891, 0.6504, 0.5535], ["O", 0.2897, 0.0988, 0.5213], ["B", 0.19, 0.3802, 0.6644], ["O", 0.1577, 0.5685, 0.8129], ["O", 0.1299, 0.243, 0.4211], ["Si", 0.6677, 0.8706, 0.8567], ["O", 0.9682, 0.9203, 0.8927], ["O", 0.8514, 0.4025, 0.5157], ["O", 0.7254, 0.7062, 0.2694], ["O", 0.6131, 0.7556, 0.373], ["Si", 0.8333, 0.1523, 0.7088], ["O", 0.552, 0.865, 0.4449], ["O", 0.9314, 0.2784, 0.8191], ["O", 0.1663, 0.7723, 0.547], ["O", 0.8637, 0.3056, 0.392], ["O", 0.4237, 0.2097, 0.5918], ["B", 0.2242, 0.162, 0.6857], ["O", 0.1273, 0.3868, 0.6213], ["O", 0.9369, 0.8801, 0.7725], ["O", 0.0226, 0.7128, 0.6339], ["O", 0.367, 0.6245, 0.8536], ["B", 0.3896, 0.8849, 0.351], ["O", 0.5106, 0.6032, 0.5156], ["O", 0.3946, 0.5919, 0.4314], ["O", 0.0712, 0.0427, 0.3578], ["Si", 0.5794, 0.133, 0.3304], ["Si", 0.0296, 0.054, 0.5574], ["Si", 0.1994, 0.7138, 0.4982], ["O", 0.5272, 0.4605, 0.2997], ["Si", 0.962, 0.6039, 0.6784], ["B", 0.8075, 0.3263, 0.5562], ["O", 0.8722, 0.1436, 0.2127], ["H", 0.9813, 0.8495, 0.2053], ["H", 0.9178, 0.0294, 0.2364], ["H", 0.5135, 0.4461, 0.2027], ["H", 0.2837, 0.8457, 0.236], ["H", 0.598, 0.9976, 0.8148], ["H", 0.3535, 0.8163, 0.8403], ["H", 0.0664, 0.9502, 0.8896], ["H", 0.5288, 0.4906, 0.9072]]}, "definitions": "The barrier for holes is the channel's valence edge less the insulator's, and that for electrons is the insulator's conduction edge less the channel's. By our own rule, the glass's valence edge passes over one filled level for every 20 anions, which in oxides usually puts it 0.2 to 0.7 eV under the highest, and with nitrogen can put it further. Its conduction edge passes over up to as many empty levels that are spread over fewer than ten atoms.", "run_times": ["r²SCAN and HSE06 on the channel in our DFT code, 2 runs (3 to 12 atoms): 8 to 30 s each on 16 vCPUs (AMD EPYC, Intel Xeon).", "melt, quench and vibrations of the glass with PET-MAD, 6 runs (121 atoms): 1,122 to 1,188 s each on 4 vCPUs (Intel Xeon).", "r²SCAN relaxation of the glass in our DFT code, 6 runs (121 atoms): 136 to 361 s each on 16 vCPUs (AMD EPYC, Intel Xeon).", "levels of the glass in our DFT code, once with HSE06 and twice with dielectric-dependent PBE0, 6 runs (121 atoms): 180 to 384 s each on 16 vCPUs (AMD EPYC, Intel Xeon).", "melt and quench of the film with PET-MAD, 16 runs (144 atoms): 897 to 1,609 s each on 4 vCPUs (AMD EPYC, Intel Xeon).", "relaxation of the sheet on the film with PET-MAD and D3, 16 runs (180 atoms): 294 to 1,223 s each on 4 vCPUs (AMD EPYC, Intel Xeon).", "r²SCAN+rVV10 relaxation of the stack in our DFT code, 16 runs (180 atoms): 64 to 187 s each on 16 vCPUs (AMD EPYC, Intel Xeon)."]}